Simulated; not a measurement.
{"formula": "NaCo2(SeO4)2(OH)·H2O", "space_group": "Cm", "property": "Bader charges", "method": {"name": "r²SCAN+U (U = 2.3 eV on Co), with Bader's analysis of the density", "program": "our DFT code", "known_error": "In our tests on over 100 crystals, our DFT code's and VASP's mean charges of an element differed by 0.01 e in the median, and by about 0.3 e at most, in perchlorates, where our DFT code's match a calculation with all the electrons."}, "notes": ["Sites are numbered by element in the order of the structure's list, and are given only where an element's atoms differ by 0.05 e or more.", "A Bader charge is not an oxidation state: in a salt it's usually smaller, and in an alloy it also counts how the atoms share the space.", "Our own script averages the atoms' charges, and gives any maximum of the density on a bond between two like atoms of a non-metal or metalloid to those atoms.", "The remaining notes are on the crystal's structure and ground state.", "In our tests on oxides, the gap in r²SCAN with a U missed measured ones by 0.5 eV on average, and was about as often too wide as too narrow.", "r²SCAN+U can choose the wrong magnetic order, or give one to a crystal that really has none."], "values": {"mean_charges_e": {"Na": 0.91, "Co": 1.47, "H": 0.65, "Se": 2.97, "O": -1.17}, "charges_of_unlike_sites_e": {"O1": -1.27, "O2": -1.12, "O3": -1.18, "O4": -1.18, "O5": -1.13, "O6": -1.28, "O7": -1.14, "O8": -1.14}, "mean_basin_volumes_Å3": {"Na": 9.0, "Co": 9.3, "H": 1.4, "Se": 8.1, "O": 14.6}}, "structure": {"cell": {"a": 8.902, "b": 6.393, "c": 7.54, "beta": 114.96}, "sites": [["Na", "2a", -0.0005, 0, -0.0016], ["Co", "4b", 0.2475, 0.2471, 0.5017], ["H", "2a", 0.1824, 0, 0.7195], ["H", "2a", 0.8096, 0, 0.2727], ["H", "2a", 0.9807, 0, 0.4855], ["Se", "2a", 0.4112, 0, 0.2041], ["Se", "2a", 0.5885, 0, 0.7957], ["O", "2a", 0.149, 0, 0.5788], ["O", "2a", 0.2651, 0, 0.9845], ["O", "2a", 0.3178, 0, 0.3568], ["O", "2a", 0.6852, 0, 0.6461], ["O", "2a", 0.734, 0, 0.0163], ["O", "2a", 0.8462, 0, 0.4149], ["O", "4b", 0.028, 0.2877, 0.2472], ["O", "4b", 0.4725, 0.2127, 0.7512]], "relaxed_in": "r²SCAN+U (U = 2.3 eV on Co)", "starting_structure": "a calculated one from the Materials Project"}, "ground_state": {"method": "r²SCAN+U", "program": "our DFT code", "energy_above_hull_meV_per_atom": 0, "magnetic_order": "antiferromagnetic"}, "run_times": {"this_property": ["Our DFT code, r²SCAN+U single point with Bader charges (36 atoms, 120 k-points, spin-polarised): 2.1 min on 16 vCPUs (Intel Xeon)."]}}